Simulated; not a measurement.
{"property": "capture of carriers at a defect's level", "host": "α-Al₂O₃", "formula": "Al2O3", "space_group": "R-3c", "defect": "Ir on a site of Al", "symbol": "Ir_Al", "level": "(0/-1)", "series": ["Capture at the levels of Ir_Al in α-Al₂O₃", "Capture at the (0/-1) level of Ir_Al in α-Al₂O₃, alone and with a neighbouring defect", "Capture at the (0/-1) level of defects on a site of Al in α-Al₂O₃", "Capture at the (0/-1) level of Ir on a cation's site, in several hosts"], "method": "Every value is calculated by DFT, and not measured, in our plane-wave PAW DFT code. Each is under its method's name: the screened hybrid HSE06; DD-r²SCAN, which is r²SCAN with a share of 1/ε∞ = 0.322 of unscreened exact exchange; the middle-range hybrid HISS; or plain r²SCAN, whose gap is too narrow. The cell has 190 sites, on r²SCAN's lattice, with one mean-value k-point and smooth cutoffs centred on 510 eV (HSE06 and HISS) and 570 eV (DD-r²SCAN and r²SCAN). Each charge's start came from a search of many sites, shapes and spins in r²SCAN and HSE06. HSE06 relaxed those starts. To find two states that a downhill path joins, one charge's structure is then given the other charge and relaxed. Each method relaxed both states at those spins, and followed each along the line through the minima, with closed shells kept unpolarised. Lower electronic states were searched for at both minima's structures, and not at the other points. The points take a looser SCF tolerance than the default, which moved a test's energy by under 0.2 meV. Where the carrier leaves its orbital on the defect, the difference of the two curves is extended as a straight line. Levels have Kumagai and Oba's correction (Phys. Rev. B 89, 195205), and count from that method's own band edges. The ions beyond the cell are added, as a second vibration that a point charge displaces, to the relaxation energies, Huang–Rhys factors, light, barriers and cross-sections. Cross-sections follow Alkauskas, Yan and Van de Walle (Phys. Rev. B 90, 075202), on each method's anharmonic curves. All take HSE06's electron–phonon coupling with the bands within 26 meV of the edge, uncorrected for the cell's charge, and a point charge's Sommerfeld factor at HSE06's harmonic mean mass. That analysis is by our own code. There is no spin–orbit coupling, dispersion term, vibrational entropy or narrowing of the gap by vibrations.", "lab_check": {"result": "This kind missed most of the marks that were set before it was compared with measurements. Only its levels passed. The figures are HSE06's, mostly for Si, Ge and GaN, and no gate oxide or silicon nitride was checked.", "levels": "Passed in HSE06 and DD-r²SCAN, and missed in the other two. 55 of 57 were found, and missed by 0.13 eV on average (10% of the gap), and by up to 0.67. DD-r²SCAN's missed by 0.13, HISS's by 0.18 and r²SCAN's by 0.28. Differences within a host missed by 0.14 eV, which is 90% of their mean size, though those over 0.2 eV had the right sign in 93% of pairs. The only three in oxides (Ga₂O₃ and ZnO) were all about 0.4 eV too shallow (34 to 71% of their depth). HSE06's gaps of GaN and AlN are 8% too narrow, and the other hybrids' 5 to 16% too wide. Oxides' gaps may be further off.", "relaxation_energies": "Missed. 20 were too large by 0.17 eV on average (53% of the measured mean), as an offset and not a factor, and the other hybrids' were larger still. In GaN about 0.07 eV of that comes from how the measured ones are defined. Changes within a host were good to 28%, and those over 0.1 eV had the right sign in 96% of pairs. Ten phonon energies were 37% too low, largely as they leave out the ions beyond the cell.", "light": "Missed. All 16 energies were too low, by 0.45 eV on average (17%; DD-r²SCAN's missed by 12% and HISS's by 11%) and by up to 1.3 in ZnO, though changes over 0.2 eV within a host all had the right sign. Ten widths in GaN were within 11% on average, but their order was unreliable.", "cross_sections": "Missed badly. 30 of 44 got a value. The 16 that release under three times their relaxation energy were off by a median factor of 10, and by up to 10⁵. The other 14 were off by a median factor of about 6,000, and by up to 10¹⁰ or more, nearly all too low, as were all 7 at attractive centres.", "barriers": "Missed. The cross-sections' own had a value for only 11, which missed by 0.02 eV on average, or as much as their size. Of the 16 classical barriers on the curves, 8 were under 0.1 eV, and the rest were 0.12 to 2.3 eV. So a high barrier or a small cross-section here doesn't show that the real capture is slow."}, "known_error": "A random sample, of 69 levels of 25 defects, was repeated in HSE06 in a cell about twice as large, at one k-point. In gaps over 2 eV the levels moved by 0.3% of the gap on average, the relaxation energies by 1.5% of their mean and the barriers by 5% of theirs. In narrower gaps those were 1.3%, 7% and 27%, the last mostly in a few cases. Cross-sections typically moved under twofold, but at worst by over 10⁵ (in Ge). By the later, fuller set of those repeats, about one in nine distances between the minima, and one in seven Huang–Rhys factors, moved by 10% or more. Searching 26 crossings in all coordinates changed their barriers by about 20% of their mean, and lowered 5 by over 0.1 eV. In a small cell, VASP's HSE06 repeated 172 sums of the two relaxation energies to 0.3% of their mean in the wider gaps, and to 0.5% in the narrower. In one more it ended in another electronic state, and was 55% higher. A barrier that rests on an extended curve is rough. Searching 47 defects again, with three times the random moves, found a state that was over 0.1 eV lower at 5 of their 154 stable charges (3%), all in oxides.", "definitions": "Q is the mass-weighted distance along the straight line from the higher charge's minimum (x = 0) to the lower's (x = 1). A charge's relaxation energy is its energy at the other's structure above its own minimum. Its phonon energy is from the cell's curvature along Q about that minimum, and its Huang–Rhys factor counts the phonons in its relaxation. A barrier on the curves is the least classical energy at which the two states meet, with the carrier at its band's edge. Tunnelling or a crossing off the line can make a real activation energy far lower, and a repulsive centre's field adds to it. Marcus's is (released − λ)²/4λ, for the mean relaxation energy λ, where the two are within twofold. A capture is inverted if it releases more than the final charge's relaxation energy. Light's energies are vertical ones, between the level and that band's edge. They're given where they lie in the gap and both charges keep the carrier on the defect, and don't show that it glows. A width is at half height, for a Gaussian. It takes one vibration along the line for all those in the cell, and so is narrower than they would give wherever soft and stiff ones both take part. A cross-section is for direct capture by many phonons alone, into one final structure, and is the coefficient over √(3kT/m), with the density-of-states mass. It leaves out capture through excited or hydrogen-like states, other vibrations, Auger capture and light, so a real one can be far larger. The carrier is taken to be in its band, though many oxides trap holes by themselves. A host's atom between the sites, with an empty site beside it, has sometimes just swung aside by about 1 Å, with its bonds whole. A small v is a vacancy.", "notes_with_values_in_HSE06_unless_they_name_another_method": ["Some of these results are doubtful; see the notes after them."], "band_gap_eV": {"HSE06": 8.11, "DD-r²SCAN": 10.15, "HISS": 9.45, "r²SCAN": 7.15}, "level_above_valence_band_eV": {"HSE06": 6.38, "DD-r²SCAN": 7.3, "HISS": 7.02, "r²SCAN": 5.59}, "distance_between_the_minima_u½Å": {"HSE06": 1.84, "DD-r²SCAN": 1.88, "HISS": 1.86, "r²SCAN": 1.85}, "longest_move_of_an_atom_Å": {"HSE06": 0.24, "DD-r²SCAN": 0.24, "HISS": 0.24, "r²SCAN": 0.24}, "part_of_each_relaxation_energy_from_ions_beyond_the_cell_eV": 0.39, "states": [{"charge": 0, "net_spin_μB": 0, "structure_in_HSE06": "One Ir lies on a 6-fold site of Al, with 6 O at 2.02 Å and 1 Al at 2.63 Å.", "relaxation_energy_eV": {"HSE06": 1.84, "DD-r²SCAN": 1.93, "HISS": 1.93, "r²SCAN": 1.78}, "phonon_energy_meV": {"HSE06": 65, "DD-r²SCAN": 66, "HISS": 66, "r²SCAN": 64}, "Huang_Rhys_factor": {"HSE06": 26.0, "DD-r²SCAN": 27.0, "HISS": 27.0, "r²SCAN": 25.0}}, {"charge": -1, "net_spin_μB": 1, "structure_in_HSE06": "One Ir lies on a 6-fold site of Al, with 6 O at 2.04 to 2.27 Å and 1 Al at 2.62 Å.", "relaxation_energy_eV": {"HSE06": 1.8, "DD-r²SCAN": 1.93, "HISS": 1.93, "r²SCAN": 1.73}, "phonon_energy_meV": {"HSE06": 57, "DD-r²SCAN": 58, "HISS": 58, "r²SCAN": 56}, "Huang_Rhys_factor": {"HSE06": 28.0, "DD-r²SCAN": 30.0, "HISS": 30.0, "r²SCAN": 28.0}}], "electron_capture": {"reaction": "Ir_Al(0) + e⁻ → Ir_Al(-1)", "centre": "neutral", "energy_released_eV": {"HSE06": 1.74, "DD-r²SCAN": 2.85, "HISS": 2.43, "r²SCAN": 1.56}, "barrier_rests_on_an_extended_curve_in": "HSE06, DD-r²SCAN, HISS and r²SCAN", "barrier_on_the_curves_eV": {"HSE06": 0.0, "HISS": 0.04, "r²SCAN": 0.01}, "Marcus's_barrier_eV": {"HSE06": 0.0, "DD-r²SCAN": 0.11, "HISS": 0.03, "r²SCAN": 0.01}, "emitted_light_eV": {"DD-r²SCAN": 0.92, "HISS": 0.5}, "absorbed_light_that_frees_the_carrier_eV": {"HSE06": 3.57, "DD-r²SCAN": 4.78, "HISS": 4.36, "r²SCAN": 3.34}, "direct_multiphonon_cross_section_at_300_K_cm²": {"HSE06": 6e-15, "DD-r²SCAN": 6.1e-16, "HISS": 3.1e-15, "r²SCAN": 5.3e-15}, "its_range_among_the_hybrids_in_decades": 1.0, "in_HSE06": {"coupling_eV_per_u½Å": 0.046, "coupling_taken_at": "Ir_Al(-1)", "Sommerfeld_factor_at_300_K": 1.0, "coefficient_at_300_K_cm³_per_s": 1.1e-07, "cross_section_cm²": {"150 K": 9e-15, "450 K": 4.5e-15}, "its_activation_energy_near_300_K_eV": -0.02}}, "hole_capture": {"reaction": "Ir_Al(-1) + h⁺ → Ir_Al(0)", "centre": "attractive", "energy_released_eV": {"HSE06": 6.38, "DD-r²SCAN": 7.3, "HISS": 7.02, "r²SCAN": 5.59}, "barrier_on_the_curves_eV": {"HSE06": "over 2.5", "DD-r²SCAN": "over 2.5", "HISS": "over 2.5", "r²SCAN": "over 2.5"}, "Marcus's_barrier_eV": {"HSE06": "over 2.5", "DD-r²SCAN": "over 2.5", "HISS": "over 2.5", "r²SCAN": 2.1}, "emitted_light_eV": {"HSE06": 4.54, "DD-r²SCAN": 5.37, "HISS": 5.09, "r²SCAN": 3.81}, "its_width_at_0_K_eV": {"HSE06": 0.81, "DD-r²SCAN": 0.83, "HISS": 0.84, "r²SCAN": 0.79}, "absorbed_light_that_frees_the_carrier_eV": {"DD-r²SCAN": 9.23, "HISS": 8.95}, "doubts_on_the_cross_section": "In HSE06 the capture releases over three times its relaxation energy, where one vibration gives far too little, and other routes usually take over. An attractive centre often captures much faster through its hydrogen-like states.", "direct_multiphonon_cross_section_at_300_K_cm²": {"HSE06": "under 1e-24", "DD-r²SCAN": "under 1e-24", "HISS": "under 1e-24", "r²SCAN": "under 1e-24"}, "in_HSE06": {"coupling_eV_per_u½Å": 0.003, "coupling_taken_at": "Ir_Al(-1)", "Sommerfeld_factor_at_300_K": 15.0}}, "agreement_between_methods": {"the_level_lies": {"in the gap's upper half": "HSE06, DD-r²SCAN, HISS and r²SCAN"}, "the_lower_barrier_on_the_curves_is": {"the electron's": "HSE06, DD-r²SCAN, HISS and r²SCAN"}, "the_electron's_capture_is": {"not inverted": "HSE06 and r²SCAN", "inverted": "DD-r²SCAN and HISS"}, "the_hole's_capture_is": {"inverted": "HSE06, DD-r²SCAN, HISS and r²SCAN"}, "range_of_λ_among_the_hybrids_as_percent_of_its_mean": 6}, "atoms_in_HSE06": {"orbital_that_takes_the_carrier": "By Löwdin's projections at x = 0.5 and one k-point, which can make like atoms differ, it has 63% on Ir1 (mostly d), 12% on O2 (mostly p) and 12% on O5 (mostly p), and 0% on the half of the atoms that is furthest from the defect.", "bonds_and_near_distances_that_change_most_Å_from_0_to_-1": ["O2–Ir1 2.023 → 2.271", "O5–Ir1 2.024 → 2.202", "Al1–O2 2.022 → 1.927", "O5–Al4 1.907 → 1.822", "O7–Al2 1.958 → 2.032", "O5–Al3 1.960 → 1.888"], "columns": "atom | place at x = 0, in Å from the defect's middle | move to x = 1, in Å | moments at x = 0 and 1, in μB | Bader charges likewise", "nearest_atoms": ["Ir1 | 0.00 0.00 0.00 | 0.02 0.01 0.05 | 0.00 0.71 | 1.42 0.97", "O1 | -0.79 -1.32 -1.31 | 0.01 -0.02 0.00 | 0.00 0.01 | -1.53 -1.58", "O2 | 1.54 -0.03 -1.31 | 0.12 -0.05 -0.20 | 0.00 0.12 | -1.53 -1.64", "O3 | -0.74 1.34 -1.31 | 0.01 0.01 -0.01 | 0.00 0.01 | -1.53 -1.58", "O4 | 0.79 1.59 0.97 | 0.02 0.04 0.02 | 0.00 0.01 | -1.54 -1.58", "O5 | -1.77 -0.12 0.97 | -0.18 -0.02 0.04 | 0.00 0.10 | -1.54 -1.63", "O6 | 0.99 -1.48 0.97 | 0.03 -0.03 0.02 | 0.00 0.01 | -1.54 -1.58", "Al1 | 0.00 0.00 -2.63 | 0.05 0.00 0.06 | 0.00 0.00 | 2.59 2.59", "Al2 | 2.40 -1.40 -0.38 | -0.04 0.05 -0.04 | 0.00 0.01 | 2.59 2.59", "Al3 | -2.41 -1.38 -0.38 | 0.03 0.02 0.02 | 0.00 0.00 | 2.59 2.59", "Al4 | -2.39 -1.37 2.27 | -0.04 0.01 0.01 | 0.00 0.00 | 2.59 2.59", "O7 | 3.14 -2.66 0.93 | 0.02 0.00 0.00 | 0.00 0.00 | -1.72 -1.72", "O8 | 3.12 0.12 -3.42 | 0.06 0.02 -0.08 | 0.00 0.01 | -1.72 -1.72"]}, "curves_in_HSE06": {"columns": "x | Q in u½Å | the cell's energy in eV above its own minimum, of Ir_Al(0) | of Ir_Al(-1). Brackets mark a point that the curve leaves out, as one charge's electrons are changing their state there or before it, and a dash one that wasn't obtained.", "points": ["-1.11 | -2.03 | 2.628 | –", "-0.84 | -1.54 | 1.423 | –", "-0.57 | -1.05 | 0.622 | –", "-0.30 | -0.55 | 0.159 | (2.006)", "0.00 | 0.00 | 0.000 | (1.405)", "0.25 | 0.46 | 0.102 | 0.784", "0.50 | 0.92 | 0.391 | 0.342", "0.75 | 1.38 | 0.844 | 0.084", "1.00 | 1.84 | 1.441 | 0.000", "1.32 | 2.43 | 2.397 | 0.132", "1.69 | 3.11 | 3.710 | 0.587", "2.08 | 3.83 | 5.305 | 1.386", "2.50 | 4.60 | 7.230 | 2.584"]}, "host_crystal": {"primitive_cell_Å": ["-4.7596 0.0000 0.0000", "2.3798 -4.1219 0.0000", "-2.3798 1.3740 4.3321"], "supercell_matrix": [[-2, -3, -1], [0, 2, -1], [3, 0, -1]], "nearest_image_Å": 12.7, "means_over_directions_in_r²SCAN": {"optical_permittivity": 3.1, "static_permittivity": 10.1, "mean_longitudinal_optical_phonon_meV": 108}, "masses_of_one_band_and_valley_in_HSE06": {"electron": {"density_of_states": 0.38, "harmonic_mean": 0.38}, "hole": {"density_of_states": 2.1, "harmonic_mean": 0.9}}}, "notes_on_the_results": {"notes_with_values_in_HSE06_unless_they_name_another_method": ["In HSE06 and r²SCAN the carrier changes its orbital on the defect between the minima. The curves keep to one orbital, so barriers beyond that change are less sure."]}, "run_times": ["HSE06 relaxation and search for lower electronic states in our DFT code, 3 runs (190 atoms): 19 to 25 s each on one H100.", "HSE06 in our DFT code: both charges' relaxations, the points of both curves, and the searches for lower electronic states (190 atoms): 156 s on one H100.", "HSE06 relaxation of the perfect supercell, and band edges in the primitive cell, in our DFT code (190 atoms): 22 s on one H200.", "HSE06 electron–phonon couplings with the band edges in our DFT code (190 atoms): 110 s on one H100.", "DD-r²SCAN in our DFT code: both charges' relaxations, the points of both curves, and the searches for lower electronic states (190 atoms): 245 s on one H100.", "DD-r²SCAN relaxation of the perfect supercell, and band edges in the primitive cell, in our DFT code (190 atoms): 15 s on one H100.", "HISS in our DFT code: both charges' relaxations, the points of both curves, and the searches for lower electronic states (190 atoms): 244 s on one H100.", "HISS relaxation of the perfect supercell, and band edges in the primitive cell, in our DFT code (190 atoms): 28 s on one H200.", "r²SCAN in our DFT code: both charges' relaxations, the points of both curves, and the searches for lower electronic states (190 atoms): 434 s on 32 vCPUs (AMD EPYC).", "r²SCAN relaxation of the perfect supercell, and band edges in the primitive cell, in our DFT code (190 atoms): 20 s on 32 vCPUs (Intel Xeon)."]}